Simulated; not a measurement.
{"formula": "Lu2Si2O7", "space_group": "C2/m", "property": "barrier to an ion's migration", "of": {"ion": "Lu", "charge": 3, "mechanism": "vacancy", "path": "the easiest that leads in all three directions"}, "method": {"name": "r²SCAN in a supercell, on paths from nudged elastic bands in the learned potential PET-OMat", "program": "The DFT code, with UPET 0.3.1 and ASE 3.30 for the paths"}, "notes": ["The barrier is the least energy, above the lowest form of one isolated vacancy, at which the hops that were found join into one network in three directions. The energy to make the vacancy, its binding to other defects, and zero-point motion are left out.", "The potential's own values come from structures that the learned potential PET-OMat relaxed and DFT didn't. The potential was trained on PBE, and has no notion of charge.", "Within one search, any second potential only recalculates the energies, with no atom moved, and its figures aren't given here.", "The search follows a limited number of forms and hops, and can miss a lower path.", "Fixed settings of the search for hops, unless a run says otherwise: BFGS relaxes the defect's forms to 0.015 eV/Å or for 150 steps, whichever comes first. A band starts with 5 to 9 images between its ends, and has springs of 1 eV/Å² and the improved tangent. FIRE moves it to 0.3 eV/Å or for 25 steps, and then, with its top image climbing and looser limits for the others, to 0.04 eV/Å or for 80 steps. A band that passes a resting place is split there. A top image that hasn't settled is then moved on its own, by BFGS. A hop is given up if its ends relax to other places, if over 0.12 eV/Å is left on its top image, or if an atom jumps over 2.2 Å between images. In a larger cell BFGS relaxes each form and saddle to 0.01 eV/Å or for 110 steps, with a saddle kept from moving along its band. Any band still running 120 minutes into the search is stopped, and so is any relaxation at 180 minutes.", "Fixed settings of DFT's correction of a hop: it takes up to 10 quasi-Newton steps, which start from the potential's force constants and move no atom over 0.2 Å. They end once the next is predicted to change the energy by under 0.02 eV, or 0.06 after the last that is allowed, and that change is added. A saddle whose first forces reach 0.15 eV/Å (rms) is also tested by a step off it, if any step is left.", "The remaining notes are on the crystal's structure and ground state.", "The gap in r²SCAN is typically 20 to 30% too narrow, by our tests."], "caution": "Some of these results are doubtful; see the notes after them.", "structure": {"cell": {"a": 6.758, "b": 8.831, "c": 4.727, "beta": 102.09}, "sites": [["Lu", "4g", 0, 0.3076, 0], ["Si", "4i", 0.22, 0, 0.4113], ["O", "2c", 0, 0, 0.5], ["O", "4i", 0.3846, 0, 0.7153], ["O", "8j", 0.2362, 0.1515, 0.2197]], "relaxed_in": "r²SCAN", "starting_structure": "a measured one from the Crystallography Open Database"}, "values": {"barrier_in_all_three_directions_eV": 3.34, "hops_calculated_in_DFT": [{"between": "two Lu sites", "length_Å": 3.4, "direction": "along b", "saddle_above_the_lowest_form_eV": 3.34}], "neighbours_of_the_moving_ion": {"at_the_limiting_saddle": "4 O at 1.96 to 2.25 Å and 2 Si at 2.76 to 3.09 Å", "nearest_other_atom_there": "O at 2.96 Å", "nearest_O_there_had_they_not_moved": "1.41 to 2.32 Å", "nearest_O_when_it_is_on_its_lattice_site": "6 at 2.20 to 2.27 Å"}, "by_the_learned_potential_alone": {"barrier_in_all_three_directions_without_size_correction_eV": 2.82, "energies_along_the_limiting_hop_without_size_correction_eV": [0.0, 0.17, 0.6, 1.58, 2.82, 1.91, 0.44, 0.13, 0.0], "limiting_hop_bows_by_Å": 0.3}}, "ground_state": {"method": "r²SCAN", "program": "dft", "energy_above_hull_meV_per_atom": 0, "magnetic_order": "none"}, "notes_on_the_results": {"notes": ["The supercell has 55 atoms and repeats every 8.8 Å, with the crystal's lattice held. The vacancy is made by removing Lu³⁺, against a uniform background charge, so no polaron goes with it. A real vacancy may take a lower charge than that. PET-MAD was tried first, but didn't reach the saddle of a hop that might decide the barrier.", "The path also needs 2 other kinds of hop, with lower saddles, which this calculation left to the potential.", "The barrier isn't corrected for the strain between the defect and its periodic copies, which is often worth 0.1 eV. The potential's correction, from a cell of 275 atoms (15.9 Å), wasn't applied, since not every form and saddle could be followed into that cell. By a sum over point charges, the charge's interaction with its copies makes the barrier too high by about 3.0 eV divided by the static permittivity, which wasn't calculated.", "On the potential's vacancy and saddle, r²SCAN found forces of 1.44 eV/Å (rms). Relaxing them in r²SCAN moved atoms by up to 0.49 Å. That took 5 steps for the vacancy and 5 steps for the saddle.", "The easiest path, which crosses the crystal along c, takes 1.48 eV with a size correction, by a calculation that rests partly on structures which only the potential PET-MAD relaxed."]}, "run_times": {"this_property": ["The learned potential PET-MAD, relaxations and nudged elastic bands for a vacancy's hops (54 atoms, at least 5 paths, minima and saddles relaxed again with 274 atoms): 15 min on 16 vCPUs (AMD EPYC).", "The learned potential PET-OMat, relaxations and nudged elastic bands for a vacancy's hops (54 atoms, at least 3 paths, minima and saddles relaxed again with 274 atoms): 23 min on 16 vCPUs (AMD EPYC).", "The learned potential PET-OMat, finite-difference Hessian to precondition DFT's steps, 2 runs (54 atoms): 21 s each on 4 vCPUs (Intel Xeon).", "r²SCAN single point, 13 runs (54 atoms, 1 k-point, charged cell): 11 to 16 s each on 4 vCPUs (AMD EPYC), summing to 3.0 min.", "Together these used 10 vCPU-hours."]}}